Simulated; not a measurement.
{"material": "amorphous As₁₆Ge₁₅Te₆₉", "nominal_atomic_percent": {"As": 16.0, "Ge": 15.0, "Te": 69.0}, "how_its_cells_were_made": "A learned potential (a NEP) cooled 6 melts of about 100 atoms (starting temperature 1200 K) at 0.7 K/ps, under 0.3 GPa, and another, PET-MAD, annealed them. VASP, in r²SCAN+rVV10 without spin, then relaxed each glass's atoms and volume at 0 K. The melts were cooled under a load, which was chosen to bring six trial glasses near their measured densities. So fast a quench leaves more disorder than a real glass has, and the composition may really crystallise or unmix.", "cell": "Number 4 of 6. One cell's values scatter about the glass's.", "atoms_in_the_cell": {"As": 16, "Ge": 15, "Te": 69}, "structure": {"method": "A learned potential's quench, last relaxed in r²SCAN+rVV10 by our DFT code.", "cubic_cell_side_angstrom": 15.025, "positions_angstrom": {"As": [[10.6, 13.13, 11.88], [11.57, 11.43, 2.44], [13.88, 9.68, 5.98], [10.15, 13.4, 14.31], [12.1, 0.41, 4.4], [13.28, 3.54, 9.0], [5.13, 7.46, 7.94], [5.82, 2.03, 0.82], [7.36, 6.55, 7.25], [6.04, 3.49, 13.88], [10.31, 9.24, 12.99], [11.82, 2.12, 10.36], [5.19, 9.07, 1.36], [5.42, 11.41, 0.59], [13.96, 12.08, 2.82], [7.26, 9.42, 4.22]], "Ge": [[5.02, 11.64, 7.88], [3.45, 0.22, 13.73], [6.03, 5.75, 0.07], [1.2, 1.27, 8.21], [9.35, 9.42, 5.55], [6.81, 13.86, 10.35], [11.3, 5.86, 10.61], [1.39, 7.0, 7.25], [3.11, 3.83, 9.45], [7.27, 2.05, 8.55], [4.69, 12.33, 2.78], [12.65, 9.14, 12.11], [0.73, 5.24, 4.42], [8.75, 1.05, 5.31], [12.16, 9.0, 2.59]], "Te": [[7.78, 3.6, 10.59], [6.15, 0.84, 5.29], [1.96, 14.25, 0.68], [11.08, 7.71, 4.58], [5.78, 8.78, 10.14], [10.92, 4.64, 8.31], [11.93, 10.23, 7.97], [11.79, 2.79, 3.33], [1.57, 9.12, 12.34], [9.29, 7.07, 11.82], [13.77, 0.3, 10.85], [13.89, 11.39, 11.52], [9.26, 3.67, 14.79], [14.75, 8.89, 3.18], [5.38, 4.98, 10.34], [6.46, 12.76, 4.6], [2.96, 2.79, 7.03], [3.63, 13.26, 6.34], [0.64, 2.64, 4.04], [14.14, 8.57, 14.19], [3.74, 10.59, 9.93], [9.51, 3.52, 4.79], [14.7, 6.21, 2.22], [12.81, 12.61, 9.24], [1.33, 2.24, 10.64], [0.4, 5.13, 12.94], [13.77, 1.6, 7.27], [12.0, 3.9, 12.28], [7.15, 6.8, 4.65], [10.55, 11.72, 6.0], [13.17, 7.58, 10.09], [1.41, 13.69, 8.04], [14.46, 3.8, 0.18], [2.55, 9.42, 1.22], [7.48, 12.37, 8.32], [8.36, 5.81, 1.23], [12.05, 11.68, 14.89], [14.3, 12.25, 5.42], [8.98, 8.49, 7.95], [8.59, 9.13, 1.86], [9.37, 0.65, 7.84], [3.72, 14.75, 2.74], [5.21, 0.67, 9.45], [8.39, 1.57, 1.32], [5.07, 9.54, 6.32], [1.02, 9.58, 7.49], [2.96, 6.44, 5.22], [11.8, 7.52, 0.47], [13.96, 0.06, 13.61], [9.37, 10.91, 11.13], [1.73, 2.82, 1.53], [4.04, 5.69, 1.72], [8.0, 11.67, 1.02], [2.06, 13.89, 11.98], [2.11, 6.3, 9.68], [14.22, 5.87, 6.45], [13.75, 14.68, 2.5], [5.6, 12.49, 12.18], [6.55, 3.48, 6.51], [9.79, 14.27, 3.74], [2.14, 11.67, 13.97], [2.61, 6.75, 13.49], [2.72, 10.82, 3.61], [5.18, 3.53, 2.98], [8.84, 0.06, 11.46], [11.38, 0.74, 14.3], [3.41, 2.89, 13.53], [5.72, 8.14, 13.97], [5.95, 14.5, 14.02]]}}, "density": {"method": "The volume that VASP's r²SCAN+rVV10 gave after the learned potential's quench.", "known_error": "It was about 4% under the measured density in 32 chalcogenide glasses and films.", "g_per_cm3": 5.43}, "thermal_conductivity": {"method": "Calculated by the harmonic theory of Allen and Feldman, in r²SCAN+rVV10 without spin, by our plane-wave PAW DFT code. That relaxed the cell's atoms again at its volume, to 0.003 eV/Å, and found its force constants by perturbation theory, at 300 eV and Γ. They were interpolated to 4×4×4 wavevectors, with the long-ranged forces of the Born charges. A mode's diffusivity sums its couplings to the others by the heat flux, and we gave that sum's delta function a Gaussian's standard deviation of 0.28 meV, which is four spacings of the lower half of the modes. The modes have Bose–Einstein statistics, and the structure is frozen at every temperature. Anharmonicity, the long free paths of sound waves, any electrons' heat and a film's interfaces are left out.", "known_error": "It usually reads low, and it failed its check on changes. For about 35 chalcogenide glasses and films at room temperature, it gave a median of about 0.75 of the measured value, and 0.6 to 1.15 for eight in ten. Most bulk selenides read about 0.7, as did Ge₂Sb₂Te₅, the best-measured film, while one laboratory's films and two Te-rich glasses mostly read high. It followed the changes among bulk Ge–Ga–Se glasses, but among like tellurides it did worse than assuming none. Other temperatures are unchecked, and many such glasses soften or crystallise below 600 K.", "at_300_k_w_per_m_k": 0.121, "along_x_y_and_z_at_300_k_w_per_m_k": [0.116, 0.129, 0.119], "by_temperature_w_per_m_k": {"100 K": 0.115, "150 K": 0.119, "200 K": 0.12, "250 K": 0.121, "300 K": 0.121, "400 K": 0.122, "500 K": 0.122, "600 K": 0.122}}, "dielectric_response": {"method": "Perturbation theory in r²SCAN+rVV10 by our DFT code, on one shifted k-point, with the ions' part from the harmonic modes at Γ. One soft mode can dominate that part in a cell.", "known_error": "These weren't checked against measurements, and defect levels in a quenched cell's gap can inflate them. In 99 chalcogenide cells the electronic constant was a median 6% above that of a method in VASP, and the static one 9%. In this cell, the program warned that the k-points may be too few for this response.", "electronic_dielectric_constant": 15.6, "static_dielectric_constant": 23.9, "mean_born_charges_e": {"As": 1.04, "Ge": 2.08, "Te": -0.69}}, "run_times": ["r²SCAN+rVV10 relaxation, perturbation theory with a field and Allen–Feldman sums in our DFT code (100 atoms): 3,163 s on 16 vCPUs (AMD EPYC)."]}